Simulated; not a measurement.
{"formula": "KP4N7", "space_group": "Pnma", "property": "spin–orbit splittings at the band edges", "method": {"name": "r²SCAN with spin–orbit coupling", "program": "dft", "known_error": "In our tests on 11 semiconductors with no atom heavier than tellurium, r²SCAN's split-off energies were typically 5% under the measured ones (in Carrier and Wei, arXiv:cond-mat/0403409), while its gaps are usually too narrow, and its spin splittings have had only one test against measurement (Sakano et al., arXiv:1205.3005)."}, "notes": ["The bands, and so the gap, were made self-consistent with spin–orbit coupling, with no atom moved.", "The crystal has an inversion, which with time reversal keeps every level twofold, so no band's spins are split.", "Coordinates of k are in the reciprocal axes of the conventional cell.", "The remaining notes are on the crystal's structure and ground state.", "The gap in r²SCAN is typically 20 to 30% too narrow, by our tests."], "structure": {"cell": {"a": 9.86, "b": 12.261, "c": 4.674}, "sites": [["K", "4c", 0.1522, 0.25, 0.238], ["P", "8d", 0.0883, 0.6307, 0.212], ["P", "8d", 0.1564, 0.0005, 0.7193], ["N", "4c", 0.3664, 0.25, 0.797], ["N", "8d", 0.0617, 0.1035, 0.6807], ["N", "8d", 0.1118, 0.6065, 0.8795], ["N", "8d", 0.199, 0.5424, 0.3821]], "relaxed_in": "r²SCAN", "starting_structure": "a calculated one from the Materials Project"}, "values": {"r²SCAN_gap_without_the_coupling_eV": 4.48, "r²SCAN_gap_with_the_coupling_eV": 4.48, "valence_top_at": "zone-boundary point k = (0.5, 0, 0.5)", "conduction_bottom_at": "near k = (0, 0, 0.33)", "valence_spin_splitting_meV": 0, "valence_spin_splitting_coefficient_α_eV_Å": 0, "conduction_spin_splitting_meV": 0, "conduction_spin_splitting_coefficient_α_eV_Å": 0}, "ground_state": {"method": "r²SCAN", "program": "dft", "energy_above_hull_meV_per_atom": 0, "magnetic_order": "none"}, "notes_on_the_results": {"notes": ["Without the coupling, neither edge is a threefold level that lies clear of the other bands, so no split-off energy is given."]}, "run_times": {"this_property": ["r²SCAN+SOC single point with band energies (48 atoms, 16 k-points, with a search for the band edges over many further k-points): 51 s on 16 vCPUs (AMD EPYC)."]}}